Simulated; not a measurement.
{"formula": "VCrP", "space_group": "P-62m", "property": "relaxed structure and formation energy", "method": {"name": "r²SCAN", "program": "dft", "known_error": "On magnetic metals in our tests, it missed measured formation enthalpies by 0.08 eV per atom and volumes by 2% on average. Its competing phases and elements may have used any of our builds. Put on one zero, their energies agreed within 0.13 meV per atom in nine of ten, but about one magnetic run in fifty ended in another state."}, "notes": ["A learned potential took the relaxation's first steps, and DFT finished it. No distortion of lower symmetry was looked for, except any that an order of spins or orbitals brings, so the crystal may be unstable against one.", "The hull is built from a list of measured and predicted phases of these elements, in the same method. Most of those were relaxed by a learned potential and then loosely by DFT, which in a few left the potential's cell as it was.", "In our tests the cohesive energies of 22 transition metals missed by 0.4 eV per atom on average, and a compound carries its elements' errors in proportion.", "The states at the Fermi level are averaged over about 0.1 eV.", "A label such as P1 counts that element's sites, in the structure's order.", "The formation energy is relative to bcc V, antiferromagnetic bcc Cr and black P (measured enthalpies usually start from red P or else from white P, which lies higher).", "r²SCAN puts the magnetic metals Cr, Fe and Co too low in energy beside many of their compounds, so one that has been made can seem unstable, most of all where that element is among its competing phases. In our tests, the formation energies of CoSb, Co₂P, Zr₂Co, HfCo₂, FeGe, FeSi and Cr₃Si lay about 0.1 to 0.2 eV per atom above measured ones, but those of Pt's alloys with Cr or Fe (CrPt₃, FePt, FePt₃ and Fe₃Pt) lay about as far below."], "caution": "Some of these results are doubtful; see the notes after them.", "structure": {"cell": {"a": 6.25, "c": 3.142}, "sites": [["V", "3f", 0.4017, 0, 0], ["Cr", "3g", 0.7429, 0, 0.5], ["P", "1a", 0, 0, 0], ["P", "2d", "1/3", "2/3", 0.5]], "relaxed_in": "r²SCAN", "before_relaxation": {"source": "a calculated one from the Open Quantum Materials Database", "space_group": "P-62m", "cell": {"a": 6.277, "c": 3.147}, "sites": [["V", "3f", 0.4022, 0, 0], ["Cr", "3g", 0.7426, 0, 0.5], ["P", "1a", 0, 0, 0], ["P", "2d", "1/3", "2/3", 0.5]]}}, "values": {"formation_energy_eV_per_atom": -0.635, "energy_above_hull_meV_per_atom": 17, "cohesive_energy_eV_per_atom": 4.48, "band_gap_eV": 0.0, "states_at_fermi_level_per_eV_per_atom": 0.72, "unenhanced_sommerfeld_coefficient_mJ_per_K2_per_mol_of_atoms": 1.7, "density_g_per_cm3": 6.28, "volume_Å3_per_atom": 11.81, "magnetic_order": "antiferromagnetic", "kind_of_order_is_decided_in_this_method": false, "net_moment_μB_per_formula_unit": 0.0, "dimensions_of_bonding": 3, "is_polar": false, "nearest_neighbours_Å": {"Cr–P": 2.25, "V–P": 2.47}, "neighbours": {"V": "5 P (4 at 2.47 and 1 at 2.51 Å), 6 Cr (2 at 2.65 and 4 at 2.71 Å) and 6 V (2 at 3.14 and 4 at 3.30 Å)", "Cr": "4 P (2 at 2.25 and 2 at 2.36 Å), 6 V (2 at 2.65 and 4 at 2.71 Å) and 2 Cr at 2.78 Å [CrP₄ tetrahedron, angles 89 to 117°]", "P1": "6 Cr at 2.25 Å and 3 V at 2.51 Å [PCr₆V₃ tricapped trigonal prism]", "P2": "3 Cr at 2.36 Å and 6 V at 2.47 Å"}, "lowest_mixture_of_other_formulas": [{"formula": "V12P7", "space_group": "P-6", "share_of_atoms": 0.528, "formation_energy_eV_per_atom": -0.916, "structure_is_from": "the Materials Project"}, {"formula": "Cr2P", "space_group": "P-62m", "share_of_atoms": 0.417, "formation_energy_eV_per_atom": -0.406, "structure_is_from": "the Materials Project"}, {"formula": "Cr", "share_of_atoms": 0.056}], "energy_above_that_mixture_meV_per_atom": 17}, "notes_on_the_results": {"notes": ["Through its 5 P, V shares edges with 6 V and 6 Cr, and corners with 10 V (V–P–V 120 to 135°) and 6 Cr. Through its 4 P, Cr shares edges with 6 V and 2 Cr, and corners with 6 V and 10 Cr (Cr–P–Cr 89 to 138°).", "Another structure of this formula, one from Alexandria in space group Ima2, lies 2 meV per atom below the crystal, which counts as a tie, and has nearly the same volume.", "The magnetic order is undecided, since the lowest states are too close to rank with confidence. DFT often gives a metal weak moments that the real one lacks, so this one's may not be real.", "In its magnetic order, a distortion shifts atoms by up to 0.03 Å, which is averaged out in the structure that is given."]}, "run_times": {"relaxation_and_ground_state": ["The learned potential PET-OMat, first guess at the structure, which DFT may not use (9 atoms): 14 s on 4 vCPUs (AMD EPYC).", "r²SCAN single point, 10 runs: from 8 s (9 atoms, 432 k-points, light settings) to 85 s (18 atoms, 6×6×6 k-mesh, spin-polarised, light settings) on 4 vCPUs, summing to 5.6 min.", "r²SCAN single point, 10 runs (spin-polarised): from 25 s (18 atoms, 6×6×6 k-mesh, light settings) to 64 s (18 atoms, 216 k-points, light settings) on 16 vCPUs (AMD EPYC), summing to 6.0 min.", "r²SCAN relaxation (9 atoms, 432 k-points, 6 steps): 23 s on 4 vCPUs (AMD EPYC).", "r²SCAN relaxation, 2 runs (spin-polarised): 30 s (9 atoms, 396 k-points, 8 steps) and 2.0 min (18 atoms, 512 k-points, 9 steps) on 16 vCPUs (AMD EPYC).", "r²SCAN single point, 2 runs (9 atoms, spin-polarised, light settings): 3.7 min (396 k-points) and 4.0 min (432 k-points) on 4 vCPUs (Intel Xeon).", "r²SCAN single point with band energies (18 atoms, 512 k-points, bands at 210 k-points, spin-polarised): 80 s on 16 vCPUs (AMD EPYC).", "Together these used 3.6 vCPU-hours."]}}